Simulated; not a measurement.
{"formula": "LiNbO3", "space_group": "R3c", "property": "band gap", "method": {"name": "HSE06, without phonons or spin–orbit coupling, but for the values that name the coupling", "program": "dft", "known_error": "In our tests on 35 oxides of early transition metals to which it gave over 4 eV, HSE06's gap was always wider than the measured one, mostly an edge of absorption, by 1.0 eV on average."}, "notes": ["HSE06's band edges were sought on its k-mesh, at points where the ground state's bands lie at or near their edges, and where its own levels pointed to a narrower gap. So a place that symmetry doesn't fix is usually taken from those bands, and is only rough.", "Coordinates of k are in the reciprocal axes of the conventional cell."], "values": {"band_gap_eV": 5.03, "gap_type": "indirect", "valence_top_at": "near k = (0, 0, 0.43)", "conduction_bottom_at": "near k = (0.23, 0.38, 1)", "least_direct_gap_eV": 5.1, "least_direct_gap_at": "Γ", "band_gap_with_spin_orbit_eV": 4.99}, "measured": ["The measured optical gap is 3.95 eV, taking the gap as indirect, at an unstated temperature, by optical absorption, on a near-stoichiometric single crystal, taken here to be of the form with space group R3c (Bhatt et al., Physica Status Solidi A, 2012).", "A measured optical gap includes the effect of vibrations, which usually narrow it, by as much as 1 eV in the widest gaps. The exciton's binding lowers it too, and only some calculations include that. It can lie above a calculated one where the gap is indirect or forbidden, or where it is read from a Tauc plot, which depends on the kind of transition that is assumed.", "Measured: band gap 4.2 eV (trigonal, single crystal).", "Measured: optical gap 3.72 eV (single crystal, undoped).", "Measured: optical gap 3.85 eV (optical absorption).", "Measured: smallest direct gap 4.12 eV (optical absorption).", "Measured: smallest direct gap 4.3 eV (single crystal, 298 K, direct transition)."], "structure": {"cell": {"a": 5.138, "c": 13.885}, "sites": [["Li", "6a", 0, 0, 0], ["Nb", "6a", 0, 0, 0.218], ["O", "18b", 0.0448, 0.3436, 0.281]], "relaxed_in": "r²SCAN", "starting_structure": "a measured one from the Crystallography Open Database"}, "ground_state": {"method": "r²SCAN", "program": "dft", "energy_above_hull_meV_per_atom": 0, "band_gap_eV": 4.0, "magnetic_order": "none"}, "notes_on_the_results": {"notes": ["The gap with spin–orbit coupling is HSE06's, less the 0.04 eV that the coupling takes from the gap in r²SCAN on this structure."]}, "run_times": {"this_property": ["HSE06 single point with band energies (10 atoms, 4×4×4 k-mesh, bands at 5 k-points): 54 s on 16 vCPUs (Intel Xeon).", "r²SCAN+SOC single point with band energies (10 atoms, 108 k-points, with a search for the band edges): 50 s on 16 vCPUs (AMD EPYC).", "Together these used 28 vCPU-minutes.", "Of these, the runs added for a study of the band edges with spin–orbit coupling used 13 vCPU-minutes."]}}